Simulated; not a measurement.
{"formula": "Mn3O4", "space_group": "I4_1/amd", "property": "the optical frequencies, with the atoms that move in each", "method": {"name": "lattice dynamics at Γ, starting from the crystal as relaxed in RPBE", "program": "our DFT code", "run_in": "RPBE", "as_run": ["Our DFT code calculated the vibrations at Γ by perturbation theory in RPBE, for the relaxed crystal, in its magnetic order and averaged over that order's domains."], "in_general": "The harmonic frequencies at the zone centre of the primitive cell are calculated in the ground state's own method and magnetic order, for a metal or an insulator. They leave out the longitudinal shift, anharmonicity and the rest of the zone, so they can't show that a crystal is stable. Against 15 or more crystals' measurements, r²SCAN's and HSE06's highest frequency was typically 2 or 3% off, more if soft. Our DFT code gives the force constants, or VASP the forces on displaced atoms, from which our own scripts take them. The scripts impose the crystal's symmetry and the acoustic sum rule, and find the modes."}, "notes": ["Our DFT code calculated the vibrations at Γ by perturbation theory in RPBE, for the relaxed crystal, in its magnetic order and averaged over that order's domains."], "values": {"lowest_optical_vibration_at_Γ_in_cm⁻¹": 107, "highest_vibration_at_Γ_without_the_longitudinal_shift_in_cm⁻¹": 572}, "structure": {"origin_choice": 2, "cell": {"a": 5.799, "c": 9.844}, "sites": [["Mn", "4a", 0, 0.75, 0.125], ["Mn", "8d", 0, 0, 0.5], ["O", "16h", 0, 0.0269, 0.2535]], "relaxed_in": "RPBE", "starting_structure": "a measured one from the Crystallography Open Database"}, "notes_on_the_results": {"notes": ["Optical vibrations at Γ in cm⁻¹, each with the element that has the largest share of its kinetic energy: 107 (×2, 86% Mn), 132 (×2, 91% Mn), 133 (91% Mn), 146 (×2, 78% Mn), 150 (91% Mn), 153 (73% Mn), 192 (×2, 59% O), 208 (84% Mn), 236 (66% O), 242 (91% Mn), 247 (×2, 83% O), 258 (100% O), 307 (74% O), 317 (×2, 54% O), 329 (53% Mn), 347 (83% Mn), 374 (100% O), 383 (100% O), 395 (59% O), 430 (84% O), 437 (×2, 96% O), 443 (×2, 67% O), 470 (91% O), 525 (×2, 100% O), 539 (×2, 69% O), 541 (80% O), 560 (99% O), 572 (100% O), 572 (85% O). In a polar crystal these are the transverse frequencies.", "Each element's frequency in cm⁻¹, if one of its atoms moved in every primitive cell, all in step, with the other atoms held, as a root mean square over sites and directions: Mn 250 and O 408. The root mean square of all the frequencies at Γ, with the three acoustic ones as zero, is 349 cm⁻¹."]}, "run_times": {"this_calculation": ["Our DFT code, RPBE DFPT Γ-point phonons with their ground state (14 atoms, 128 k-points, spin-polarised): 9.4 min on 16 vCPUs (Intel Xeon)."]}}